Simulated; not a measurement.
{"material": "CuPd(110) on IrO₂(100) (rutile structure)", "family": "metal films on metallic oxides", "design": {"metal": "CuPd(110)", "substrate": "IrO2(100)"}, "interface": "CuPd(110) on IrO₂(100) (rutile structure)", "metal_structure": "caesium chloride", "model": "A clean film on a clean face, at 0 K. It is strained to a common cell with at least six of its atoms to a layer, and never to a smaller one or a multiple of that, even where the two lattices match, so it usually meets the face at many different sites. The work of adhesion is the work to part them, or twice the metal's surface energy if that is less. The contact angle follows from it by the Young–Dupré equation.", "method": "r²SCAN+rVV10 with PAW at 450 eV, in the DFT code. The learned potential PET-MAD searched for the face's reconstruction and the film's placing, and DFT relaxed the lowest that it found, with the ceramic's lower half held and the film's outer layers rigid. There is no dipole correction. Each material's crystal and surface energy, and an insulator's band edges, were calculated once beforehand, and aren't among this design's timed runs.", "check_against_measurements": {"summary": "No measurement of wetting was found for these crystals, so the values are unchecked. On insulating oxides and halides, the same method's changes were 0.73 J/m² off, against 0.84 for predicting none.", "properties": {}}, "known_limit": "There is no Hubbard U, and no spin unless the metal is a magnet, so the oxide's metal ions at the cut face may be poorly described.", "warnings": ["The film is perfectly ordered, and none of its elements is let gather at a face. Its contact angle is only formal."], "work_of_adhesion_J_per_m2": 2.38, "work_to_part_J_per_m2": 2.38, "work_to_part_before_sides_relax_J_per_m2": 3.07, "work_to_part_by_PET_MAD_J_per_m2": 1.63, "contact_angle_degrees": 77, "metal_surface_energy_J_per_m2": 1.95, "ceramic_surface_energy_mean_of_both_faces_J_per_m2": 2.69, "first_layer_above_highest_ceramic_atom_angstrom": 1.43, "first_layer_to_nearest_ceramic_atom": {"Cu–O": {"least_angstrom": 1.9, "mean_angstrom": 2.1}, "Cu–Ir": {"least_angstrom": 2.6, "mean_angstrom": 2.85}, "Pd–O": {"least_angstrom": 2.07, "mean_angstrom": 2.41}, "Pd–Ir": {"least_angstrom": 2.64, "mean_angstrom": 2.78}}, "in_the_top_angstrom_of_a_cell_of_the_bare_face": "1 O and 1 Ir", "area_angstrom2": 84.8, "film_principal_strains": [0.0423, -0.0659], "angle_as_laid_between_film_shortest_in_plane_bond_and_face_shortest_repeat_degrees": 32.2, "k_mesh": [3, 3, 1], "crystals": ["IrO₂ is indexed in P42/mnm, with a = 4.473 Å, c = 3.159 Å, as DFT relaxed it. It started from the Crystallography Open Database's entry 2101854, which PET-MAD relaxed first.", "CuPd is indexed in Pm-3m, with a = 2.966 Å, as DFT relaxed it. It started from the Crystallography Open Database's entry 9008813, which PET-MAD relaxed first."], "structure_relaxed_by_PET_MAD": {"cell_angstrom": [[-8.946, 0.0, 0.0], [0.0, -9.477, 0.0], [0.0, 0.0, 27.489]], "elements": ["O", "O", "O", "O", "O", "O", "Ir", "Ir", "Ir", "Ir", "Ir", "Ir", "O", "O", "O", "O", "O", "O", "O", "O", "O", "O", "O", "O", "Ir", "Ir", "Ir", "Ir", "Ir", "Ir", "O", "O", "O", "O", "O", "O", "O", "O", "O", "O", "O", "O", "Ir", "Ir", "Ir", "Ir", "Ir", "Ir", "O", "O", "O", "O", "O", "O", "O", "O", "O", "O", "O", "O", "Ir", "Ir", "Ir", "Ir", "Ir", "Ir", "O", "O", "O", "O", "O", "O", "Pd", "Pd", "Pd", "Pd", "Pd", "Pd", "Pd", "Cu", "Cu", "Cu", "Cu", "Cu", "Cu", "Cu", "Pd", "Pd", "Pd", "Pd", "Pd", "Pd", "Pd", "Cu", "Cu", "Cu", "Cu", "Cu", "Cu", "Cu", "Pd", "Pd", "Pd", "Pd", "Pd", "Pd", "Pd", "Cu", "Cu", "Cu", "Cu", "Cu", "Cu", "Cu", "Pd", "Pd", "Pd", "Pd", "Pd", "Pd", "Pd", "Cu", "Cu", "Cu", "Cu", "Cu", "Cu", "Cu"], "positions_angstrom": [[-2.95, -6.321, 5.5], [-7.423, -6.321, 5.5], [-2.95, -3.162, 5.5], [-7.423, -3.162, 5.5], [-2.95, -0.003, 5.5], [-7.423, -0.003, 5.5], [-2.269, -4.742, 6.424], [-6.742, -4.742, 6.424], [-2.269, -1.583, 6.424], [-6.742, -1.583, 6.424], [-2.269, -7.901, 6.424], [-6.742, -7.901, 6.424], [-1.324, -6.321, 7.242], [-5.797, -6.321, 7.242], [-1.324, -3.162, 7.242], [-5.797, -3.162, 7.242], [-1.324, -0.002, 7.242], [-5.797, -0.002, 7.242], [-3.548, -4.739, 7.863], [-8.022, -4.739, 7.863], [-3.548, -1.58, 7.863], [-8.022, -1.58, 7.863], [-3.548, -7.899, 7.863], [-8.022, -7.899, 7.863], [-8.946, -6.319, 8.658], [-4.473, -6.319, 8.658], [-8.946, -3.16, 8.658], [-4.473, -3.16, 8.658], [-8.946, -0.0, 8.658], [-4.473, -0.0, 8.658], [-0.856, -4.739, 9.526], [-5.329, -4.739, 9.526], [-0.856, -1.58, 9.526], [-5.329, -1.58, 9.526], [-0.856, -7.898, 9.526], [-5.329, -7.898, 9.526], [-3.131, -6.32, 10.091], [-7.588, -6.319, 10.089], [-3.129, -3.158, 10.086], [-7.591, -3.161, 10.089], [-3.131, -0.002, 10.086], [-7.595, 0.0, 10.097], [-2.226, -4.735, 10.926], [-6.691, -4.739, 10.94], [-2.23, -1.575, 10.926], [-6.695, -1.583, 10.949], [-2.227, -7.902, 10.927], [-6.688, -7.895, 10.948], [-1.29, -6.326, 11.679], [-5.755, -6.317, 11.722], [-1.297, -3.151, 11.69], [-5.779, -3.16, 11.73], [-1.282, -0.0, 11.676], [-5.796, 0.002, 11.755], [-3.524, -4.718, 12.382], [-8.009, -4.742, 12.4], [-3.542, -1.574, 12.384], [-7.987, -1.588, 12.425], [-3.508, -7.915, 12.409], [-7.963, -7.895, 12.442], [-0.013, -6.336, 13.186], [-4.414, -6.315, 13.195], [-0.028, -3.149, 13.19], [-4.429, -3.142, 13.218], [0.026, 0.0, 13.185], [-4.456, -0.004, 13.213], [-1.115, -4.788, 13.842], [-5.435, -4.734, 13.914], [-1.035, -1.537, 13.884], [-5.458, -1.613, 14.02], [-1.003, -7.938, 13.906], [-5.328, -7.864, 14.048], [-8.684, -6.646, 15.787], [-4.787, -5.125, 15.844], [-9.457, -13.589, 15.724], [-7.75, -9.319, 15.533], [-3.715, -7.778, 15.626], [-7.126, -12.007, 15.354], [-11.874, -10.387, 15.174], [-10.222, -8.585, 15.709], [-6.26, -7.294, 15.666], [-11.416, -5.671, 14.998], [-9.51, -11.119, 15.716], [-5.33, -10.168, 15.733], [-7.182, -5.013, 14.678], [-3.159, -12.76, 15.563], [-10.751, -7.197, 17.737], [-6.846, -5.831, 17.698], [-2.957, -4.574, 17.763], [-9.396, -9.912, 17.841], [-5.513, -8.656, 17.764], [-8.184, -12.62, 17.786], [-4.223, -11.343, 17.721], [-8.033, -7.937, 17.815], [-4.334, -6.566, 17.84], [-9.366, -5.253, 17.898], [-6.828, -10.66, 17.698], [-2.963, -9.304, 17.625], [-5.665, -13.224, 17.742], [-10.693, -11.973, 17.676], [-8.744, -6.558, 19.892], [-4.91, -5.204, 19.892], [-10.022, -13.327, 19.892], [-7.466, -9.266, 19.892], [-3.632, -7.912, 19.892], [-6.188, -11.974, 19.892], [-11.3, -10.62, 19.892], [-10.022, -8.589, 19.892], [-6.188, -7.235, 19.892], [-11.3, -5.881, 19.892], [-8.744, -11.296, 19.892], [-4.91, -9.943, 19.892], [-7.466, -4.527, 19.892], [-3.632, -12.65, 19.892], [-10.661, -7.235, 21.989], [-6.827, -5.881, 21.989], [-2.993, -4.527, 21.989], [-9.383, -9.943, 21.989], [-5.549, -8.589, 21.989], [-8.105, -12.65, 21.989], [-4.271, -11.297, 21.989], [-8.105, -7.912, 21.989], [-4.271, -6.558, 21.989], [-9.383, -5.204, 21.989], [-6.827, -10.62, 21.989], [-2.993, -9.266, 21.989], [-5.549, -13.327, 21.989], [-10.661, -11.974, 21.989]]}, "structure_relaxed_by_DFT": {"cell_angstrom": [[-8.946, 0.0, 0.0], [0.0, -9.477, 0.0], [0.0, 0.0, 27.489]], "elements": ["O", "O", "O", "O", "O", "O", "Ir", "Ir", "Ir", "Ir", "Ir", "Ir", "O", "O", "O", "O", "O", "O", "O", "O", "O", "O", "O", "O", "Ir", "Ir", "Ir", "Ir", "Ir", "Ir", "O", "O", "O", "O", "O", "O", "O", "O", "O", "O", "O", "O", "Ir", "Ir", "Ir", "Ir", "Ir", "Ir", "O", "O", "O", "O", "O", "O", "O", "O", "O", "O", "O", "O", "Ir", "Ir", "Ir", "Ir", "Ir", "Ir", "O", "O", "O", "O", "O", "O", "Pd", "Pd", "Pd", "Pd", "Pd", "Pd", "Pd", "Cu", "Cu", "Cu", "Cu", "Cu", "Cu", "Cu", "Pd", "Pd", "Pd", "Pd", "Pd", "Pd", "Pd", "Cu", "Cu", "Cu", "Cu", "Cu", "Cu", "Cu", "Pd", "Pd", "Pd", "Pd", "Pd", "Pd", "Pd", "Cu", "Cu", "Cu", "Cu", "Cu", "Cu", "Cu", "Pd", "Pd", "Pd", "Pd", "Pd", "Pd", "Pd", "Cu", "Cu", "Cu", "Cu", "Cu", "Cu", "Cu"], "positions_angstrom": [[-2.95, -6.321, 5.5], [-7.423, -6.321, 5.5], [-2.95, -3.162, 5.5], [-7.423, -3.162, 5.5], [-2.95, -0.003, 5.5], [-7.423, -0.003, 5.5], [-2.269, -4.742, 6.424], [-6.742, -4.742, 6.424], [-2.269, -1.583, 6.424], [-6.742, -1.583, 6.424], [-2.269, -7.901, 6.424], [-6.742, -7.901, 6.424], [-1.324, -6.321, 7.242], [-5.797, -6.321, 7.242], [-1.324, -3.162, 7.242], [-5.797, -3.162, 7.242], [-1.324, -0.002, 7.242], [-5.797, -0.002, 7.242], [-3.548, -4.739, 7.863], [-8.022, -4.739, 7.863], [-3.548, -1.58, 7.863], [-8.022, -1.58, 7.863], [-3.548, -7.899, 7.863], [-8.022, -7.899, 7.863], [-8.946, -6.319, 8.658], [-4.473, -6.319, 8.658], [-8.946, -3.16, 8.658], [-4.473, -3.16, 8.658], [-8.946, -0.0, 8.658], [-4.473, -0.0, 8.658], [-0.856, -4.739, 9.526], [-5.329, -4.739, 9.526], [-0.856, -1.58, 9.526], [-5.329, -1.58, 9.526], [-0.856, -7.898, 9.526], [-5.329, -7.898, 9.526], [-3.12, -6.324, 10.088], [-7.582, -6.32, 10.096], [-3.116, -3.162, 10.082], [-7.583, -3.163, 10.096], [-3.121, -0.004, 10.085], [-7.587, -0.003, 10.097], [-2.227, -4.742, 10.912], [-6.684, -4.741, 10.937], [-2.229, -1.584, 10.913], [-6.692, -1.588, 10.941], [-2.224, -7.907, 10.914], [-6.686, -7.9, 10.938], [-1.29, -6.329, 11.66], [-5.754, -6.327, 11.71], [-1.297, -3.162, 11.668], [-5.764, -3.161, 11.712], [-1.288, -0.009, 11.66], [-5.788, 0.002, 11.729], [-3.509, -4.73, 12.362], [-7.982, -4.747, 12.401], [-3.527, -1.593, 12.361], [-7.978, -1.598, 12.409], [-3.492, -7.924, 12.382], [-7.945, -7.901, 12.425], [0.003, -6.345, 13.153], [-4.382, -6.324, 13.171], [-0.011, -3.152, 13.161], [-4.396, -3.162, 13.214], [0.028, -0.006, 13.152], [-4.43, -0.026, 13.169], [-1.104, -4.793, 13.797], [-5.419, -4.749, 13.871], [-1.043, -1.546, 13.828], [-5.43, -1.617, 13.966], [-1.023, -7.937, 13.824], [-5.271, -7.885, 14.045], [-8.718, -6.633, 15.764], [-4.774, -5.108, 15.803], [-9.477, -13.574, 15.676], [-7.718, -9.309, 15.519], [-3.737, -7.824, 15.637], [-7.113, -12.018, 15.305], [-11.857, -10.416, 15.183], [-10.212, -8.57, 15.616], [-6.279, -7.256, 15.596], [-11.365, -5.766, 15.025], [-9.477, -11.107, 15.656], [-5.32, -10.211, 15.695], [-7.163, -5.031, 14.702], [-3.097, -12.808, 15.46], [-10.754, -7.187, 17.658], [-6.837, -5.823, 17.643], [-2.962, -4.544, 17.706], [-9.391, -9.885, 17.776], [-5.525, -8.644, 17.687], [-8.19, -12.612, 17.716], [-4.208, -11.344, 17.664], [-8.027, -7.919, 17.767], [-4.322, -6.554, 17.788], [-9.37, -5.24, 17.844], [-6.82, -10.668, 17.648], [-2.963, -9.298, 17.612], [-5.675, -13.206, 17.677], [-10.689, -11.945, 17.605], [-8.748, -6.55, 19.815], [-4.914, -5.196, 19.815], [-10.026, -13.319, 19.815], [-7.47, -9.257, 19.815], [-3.636, -7.903, 19.815], [-6.192, -11.965, 19.815], [-11.304, -10.611, 19.815], [-10.026, -8.58, 19.815], [-6.192, -7.226, 19.815], [-11.304, -5.872, 19.815], [-8.748, -11.288, 19.815], [-4.914, -9.934, 19.815], [-7.47, -4.518, 19.815], [-3.636, -12.642, 19.815], [-10.665, -7.226, 21.913], [-6.831, -5.872, 21.913], [-2.997, -4.519, 21.913], [-9.387, -9.934, 21.913], [-5.553, -8.58, 21.913], [-8.109, -12.642, 21.913], [-4.275, -11.288, 21.913], [-8.109, -7.903, 21.913], [-4.275, -6.549, 21.913], [-9.387, -5.196, 21.913], [-6.831, -10.611, 21.913], [-2.997, -9.257, 21.913], [-5.553, -13.319, 21.913], [-10.665, -11.965, 21.913]]}, "run_times": ["search of a film's placings with PET-MAD (128 atoms): 112 s on 16 vCPUs (Intel Xeon).", "r²SCAN+rVV10 relaxation of a slab, 5 runs (56 to 128 atoms): 50 to 721 s each on 16 vCPUs (AMD EPYC, Intel Xeon)."]}